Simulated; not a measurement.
{"formula": "NaNbO3", "space_group": "R3c", "property": "electric field gradients and quadrupole couplings", "method": {"name": "r²SCAN", "program": "dft", "known_error": "In our tests on 74 crystals, 83 quadrupole couplings of various elements lay typically 10% from the measured ones, and within 25% four times in five, though small ones can be far off."}, "notes": ["The gradients are for atoms at rest. Vzz is the tensor's principal value of largest size. A coupling is the size of eQVzz/h, for the isotope's tabulated quadrupole moment Q (Stone, IAEA, INDC(NDS)-0833, 2021).", "The remaining notes are on the crystal's structure and ground state.", "In a wide-gap oxide of Ti, V, Nb, Ta, Mo or W, the gap in r²SCAN is typically 0 to 15% below the measured edge of absorption, by our tests."], "values": {"sites": {"Na": {"Vzz_1e21_V_per_m2": 0.64, "asymmetry": 0.0, "Vzz_axis": "along c", "isotope": "23Na", "quadrupole_coupling_size_MHz": 1.62, "highest_NQR_line_MHz": 0.811}, "Nb": {"Vzz_1e21_V_per_m2": 3.04, "asymmetry": 0.0, "isotope": "93Nb", "quadrupole_coupling_size_MHz": 23.5, "highest_NQR_line_MHz": 3.92}, "O": {"Vzz_1e21_V_per_m2": 1.73, "asymmetry": 0.51, "isotope": "17O", "quadrupole_coupling_size_MHz": 1.07, "highest_NQR_line_MHz": 0.306}}}, "measured": ["Measured on NaNbO3 (Pmc21): field gradient asymmetry 0.7 (for Nb, give or take 0.1, by nuclear magnetic resonance).", "Measured on NaNbO3 (Pmc21): quadrupole coupling 2.1 MHz (for Na, for ²³Na, the larger of two sites, by nuclear magnetic resonance, on a sample made by solid-state synthesis).", "Measured on NaNbO3 (Pmc21): quadrupole coupling 20.3 MHz (for Nb, for ⁹³Nb, by nuclear magnetic resonance)."], "structure": {"cell": {"a": 5.488, "c": 13.77}, "sites": [["Na", "6a", 0, 0, 0], ["Nb", "6a", 0, 0, 0.2396], ["O", "18b", 0.0988, 0.3366, 0.3066]], "relaxed_in": "r²SCAN", "starting_structure": "a measured one from the Crystallography Open Database"}, "ground_state": {"method": "r²SCAN", "program": "dft", "energy_above_hull_meV_per_atom": 0, "magnetic_order": "none"}, "run_times": {"this_property": ["r²SCAN single point with electric field gradients (10 atoms, 7×7×7 k-mesh): 9 s on 4 vCPUs (AMD EPYC)."]}}